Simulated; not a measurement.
{"film": "amorphous In–Ga–Zn oxide (In:Ga:Zn = 1:3:2)", "defect": "an oxygen vacancy", "method": "Plane-wave PAW DFT in VASP 6.6.1, with the potentials In_d, Ga_d_GW, Zn, O and H, at 450 eV, in a periodic amorphous cell of about 72 metal atoms, made self-consistent at the one k-point (¼, ¼, ¼). Each run begins with a rough one in PBEsol, which in a charged cell gives a BRMIX warning, as it starts from neutral atoms. Every run is a single point at a structure that r²SCAN relaxed in our DFT code, in a cell that a learned potential had quenched. A defect's structure is a minimum from a search about one site. It needn't be the lowest there, nor its charge the stable one. The cell has one defect for about 100 O, and a uniform background cancels any charge. Its O are matched to the perfect film's by the least movement, which also names any vacant site, and a distance from the defect is from the nearest of that site and its H. r²SCAN and LAK are meta-GGAs, and HSE06 is a screened hybrid. A shift is a core electron's binding energy, as XPS sees it, less its element's mean in the perfect cell. An initial-state shift has no hole, and is that of the depth of r²SCAN's 1s level, for the metals too. A shift with the hole comes from the cost in total energy of taking an electron from one atom's O 1s, In 3d, Ga 2p or Zn 2p shell and out of the cell, while the valence electrons relax, without spin, and the atoms and the other core electrons are held. That cost less the 1s level's depth is set against its mean over eight O, or two atoms of that metal, drawn at random from the perfect cell, and the difference is added to the initial-state shift. A defect's cell is aligned with the perfect one on the levels of the half of the atoms that lie furthest from the defect. The atoms described are any hydroxyl's O, the nearest metal to any H on metal and, where electrons are trapped, the nearby metal or pair of metals whose spheres gain most s electrons in r²SCAN. Beside an H, those must also match the metals that hold the electrons in our DFT code. If that leaves no O or no metal, the most changed one is added, which is that within 4 Å whose 1s level the defect moves most, up or down. In, Ga and Zn count as bonded to O within 2.65, 2.35 and 2.5 Å, and to H within 2.45, 2.2 and 2.25, and H to O within 1.3.", "film's_making": "The film is modelled by 8 cubic, periodic and stoichiometric cells of 168 atoms, with no surface and no hydrogen of their own. A learned potential cooled each from a melt, at 10 K/ps from 1,900 to 700 K, at no pressure. r²SCAN relaxed the cells to zero pressure, though a cube keeps a shear stress of about 1 GPa, and aged them: it put a vacancy (neutral, and +2) or a proton at each O, or a hydride beside each metal atom, relaxed, undid that and relaxed again, and kept any form that was over 0.04 eV lower with no O–O or metal–metal bond. A wider search can still find lower ones. A sputtered or ALD film isn't made so, and its structure may differ.", "known_errors": "An initial-state shift can have the wrong sign beside a defect: in our first 450 or so defects, r²SCAN's hole added 0.4 to 1.0 eV at a hydroxyl, and took 0.3 to 1.0 eV from a metal with trapped electrons, 0.2 ± 0.1 from a hydride's metal and 0.1 ± 0.2 from an O beside a vacancy. Beside a charged defect that was alone, with no free carriers, the shifts would be roughly 0.2 eV higher for each positive charge and lower for each negative one, which can be 100% of them, and that isn't added. The few drawn atoms leave the zero of the shifts with a hole unsure by about 0.04 eV, or 8% of a shift of 0.5 eV. In five defects' cells, a cutoff of 600 eV or four k-points moved r²SCAN's shifts by at most 0.01 eV, or 2% of their mean size. Between gases, such shifts were within about 5% of those of PySCF with all electrons, though each metal had only two or three gases. No larger cell was tried, and no second code has repeated a film.", "lab_check": "Against hydroxyls' measured O 1s shifts in eight crystalline hydroxides and oxyhydroxides, r²SCAN's were 14% (0.16 eV) off on average, mostly too small, which passes our bar of 25%. LAK's and HSE06's were 12% off. In amorphous InGaZnO₄, ZnGa₂O₄ and ZnAl₂O₄, seven separations of O 1s from a metal's line, less the same in that metal's own oxide, were 92% (0.23 eV) off in r²SCAN, which misses that bar, though the sources themselves scatter by 0.1 to 0.3 eV. The shifts of metal–metal bonds in GaSe and InSe had the right sign and were 33% too small, but are too few for a test. No shift at a vacancy or a hydride was checked.", "series": "XPS shifts: oxygen vacancies in amorphous In–Ga–Zn oxide (In:Ga:Zn = 1:3:2)", "cell": {"name": "cell 4, site 130", "atoms_with_no_defect": "In12 Ga36 Zn24 O96", "side_Å": 12.92, "film's_density_g/cm³": 5.48}, "charge": "+2", "metals_about_the_vacant_site_in_the_perfect_film": "InGaZn", "atoms_within_4_Å_of_the_defect_or_described_below,_by_their_numbers_in_this_cell,_xyz_in_Å": "the vacant site: 0.00 0.00 0.00; In 9: -1.23 -1.76 1.06; Zn 70: 0.43 2.33 -0.46; O 110: -0.54 -2.26 -0.86; O 100: -1.41 2.45 0.37; O 140: 0.98 -2.10 1.69; O 105: -2.01 -0.19 2.23; Ga 22: 2.50 -1.04 1.77; Ga 40: 1.01 -2.28 -2.14; O 85: 1.04 -0.64 -3.06; O 74: 2.32 -2.22 -0.80; O 130: 0.22 2.34 -2.35; O 135: 1.07 2.92 1.28; In 3: -0.60 0.69 -3.24; O 145: 3.33 -0.01 0.50; Zn 68: -2.64 1.51 1.60; O 147: 1.99 0.17 3.09; O 157: -2.11 -0.66 -2.95; O 131: 2.65 2.58 -0.98", "about_this_form": ["The film doesn't go back once this defect is undone, so its changes include a lasting rearrangement."], "atoms": [{"line": "O 1s of atom 74", "is": "the most changed O within 4 Å", "neighbours_(and_how_many_O_each_metal_has)": "Ga at 1.82 Å (4 O), Ga at 1.87 Å (5 O), Zn at 2.01 Å (5 O)", "from_the_defect_Å": 3.31, "in_the_perfect_film": "Ga at 1.88 Å (4 O), Ga at 1.91 Å (4 O), Ga at 2.10 Å (5 O), Zn at 2.13 Å (5 O)", "moved_from_there_Å": 0.53, "initial-state_shift_in_r²SCAN_eV": -0.52, "of_which_the_change_from_the_perfect_film_eV": -0.92, "shift_with_the_hole_eV": {"r²SCAN": -0.49, "LAK": -0.51, "HSE06": -0.53}}, {"line": "Zn 2p of atom 70", "is": "the most changed metal within 4 Å", "neighbours": "O at 1.90, 1.94, 2.02, 2.30 and 2.39 Å; nearest metal In at 2.80 Å", "from_the_defect_Å": 2.41, "in_the_perfect_film": "O at 1.90, 1.97, 2.02 and 2.07 Å; nearest metal In at 2.89 Å", "moved_from_there_Å": 0.58, "initial-state_shift_in_r²SCAN_eV": 0.57, "of_which_the_change_from_the_perfect_film_eV": 0.95, "shift_with_the_hole_eV": {"r²SCAN": 0.42, "LAK": 0.39, "HSE06": 0.44}}], "other_atoms_within_4_Å": {"columns": "the atom (and its neighbours), its distance from the defect in Å, its initial-state shift in r²SCAN, and the change in that from the perfect film, in eV", "rows": ["In 9 (5 O, was 6 O) 2.40 0.16 0.31", "O 110 (InGa2) 2.48 -0.12 0.17", "O 100 (InZn3) 2.85 -0.07 0.20", "O 140 (InGa2Zn) 2.87 0.03 0.07", "O 105 (InGaZn) 3.00 0.18 0.68", "Ga 22 (4 O, was 5 O) 3.23 0.16 0.23", "Ga 40 (5 O, was 4 O) 3.29 0.11 0.03", "O 85 (InGa2) 3.30 0.31 -0.12", "O 130 (InGaZn2) 3.32 0.37 0.30", "O 135 (In3Zn) 3.36 -0.08 0.57", "In 3 (4 O, was 5 O) 3.36 0.41 0.12", "O 145 (Ga3, was InGa2) 3.36 0.21 0.82", "Zn 68 (4 O) 3.43 0.26 0.45", "O 147 (InGa2) 3.68 0.61 0.56", "O 157 (InGaZn) 3.69 -0.04 0.15", "O 131 (InGa2Zn, was InGa2) 3.83 0.28 0.61"]}, "initial-state_shifts_in_r²SCAN_of_the_cell's_95_O": {"mean_change_from_the_perfect_film_of_the_12_within_4_Å_eV": 0.26, "greatest_eV": {"here": 0.94, "at_the_same_sites_in_the_perfect_film": 0.98}, "number_over_+0.8_eV": {"here": 1, "at_the_same_sites_in_the_perfect_film": 1}}, "rough_addition_to_the_shifts_beside_the_defect_if_it_were_alone,_with_no_background_or_free_carriers,_as_a_point_charge_in_the_film's_calculated_static_permittivity_eV": 0.46, "mean_seconds_for_one_hole_on_16_vCPUs,_with_the_last_two_starting_from_r²SCAN's_orbitals": {"the start in PBEsol": 178, "r²SCAN": 322, "LAK": 316, "HSE06": 1980}, "run_times": ["r²SCAN ground state, with core levels and field gradients, in VASP, 2 runs (167 to 168 atoms): 667 to 820 s each on 16 vCPUs (Intel Xeon).", "single points with a core hole in r²SCAN, then LAK, then HSE06, in VASP, 2 runs (167 atoms): 2,541 to 3,052 s each on 16 vCPUs (AMD EPYC, Intel Xeon).", "LAK ground state, with core levels and field gradients, in VASP (167 atoms): 727 s on 16 vCPUs (Intel Xeon).", "HSE06 ground state, with core levels and field gradients, in VASP (167 atoms): 4,326 s on 16 vCPUs (AMD EPYC)."]}